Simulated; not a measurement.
{"formula": "RbCl2F8", "space_group": "C2/m", "property": "magnetic ground state among collinear orders", "method": {"name": "r²SCAN", "program": "dft", "known_error": "On insulators without a U in our tests, it told rightly whether a magnet has a net moment or is an antiferromagnet in 124 of 135, missed measured ordered moments by 0.4 μB on average, and gave an order to 9 of 22 that really have none. Its competing phases and elements may have used any of our builds. Put on one zero, their energies agreed within 0.13 meV per atom in nine of ten, but about one magnetic run in fifty ended in another state."}, "notes": ["The moments are spins alone, and a site's is that within a sphere whose radius is about 0.4 of its atom's shortest bond.", "A label such as F1 counts that element's sites, in the structure's order."], "caution": "Some of these results are doubtful; see the notes after them.", "structure": {"cell": {"a": 12.028, "b": 6.176, "c": 4.728, "beta": 97.38}, "sites": [["Rb", "2a", 0, 0, 0], ["Cl", "4i", 0.3511, 0, 0.428], ["F", "4i", 0.262, 0, 0.1085], ["F", "4i", 0.4443, 0, 0.7561], ["F", "8j", 0.1397, 0.2124, 0.5783]], "relaxed_in": "r²SCAN", "starting_structure": "a calculated one from the Alexandria database"}, "values": {"magnetic_order": "antiferromagnetic", "kind_of_order_is_decided_in_this_method": true, "net_moment_μB_per_formula_unit": 0.0, "site_moments_μB": {"Cl": [0.12, -0.12], "F1": [0.05, -0.05], "F2": [0.1, -0.1], "F3": [0.04, -0.04]}, "list_of_orders": [{"order": "the ground state's order (spins opposed in none of the F2–F2 pairs at 2.51 Å and all of the Cl–Cl pairs at 4.04 Å)", "energy_meV_per_magnetic_atom": -1.0}, {"order": "spins opposed in none of the F2–F2 pairs at 2.51 Å and half of the Cl–Cl pairs at 4.04 Å", "energy_meV_per_magnetic_atom": -0.2}, {"order": "spins opposed in all of the F2–F2 pairs at 2.51 Å and all of the Cl–Cl pairs at 4.04 Å", "energy_meV_per_magnetic_atom": -0.1}, {"order": "parallel spins", "energy_meV_per_magnetic_atom": 0}]}, "ground_state": {"method": "r²SCAN", "program": "dft", "energy_above_hull_meV_per_atom": 46}, "notes_on_the_results": {"notes": ["By their coarse meshes of k-points, the list's energies can be several meV off.", "Spins are parallel out to 3.56 Å, and opposed in all of the Cl–Cl pairs at 4.04 Å and in none of the Cl–F2 pairs at 4.30 Å. Each spin is spread over several atoms or lies between them. The spin density's absolute value adds up to 1.01 μB per formula unit, and the moments within atomic spheres, without their signs, to 0.71. The state that counts as parallel spins has a net moment of 1.00 μB per formula unit.", "This is the lowest state found from 20 collinear starts. The list's distances and energies, per magnetic atom, are from rougher runs with fewer k-points, on the structure relaxed from parallel spins. With the full k-points, and relaxed only where that promised a gain, this state lies 0.6 meV per magnetic atom below parallel spins. Relaxing this order promised next to no gain, so its structure is the one to which the parallel start relaxed. The list leaves out the starts that lost their opposed spins, or that were compared only on other k-points, and some higher states. On the structure relaxed from parallel spins, this order lies 0.6 meV per magnetic atom below them with the full k-points, and 0.4 below them with a finer mesh. The atoms that count as magnetic here are all of the Cl and 1/4 of the F.", "In r²SCAN, a gap as narrow as this crystal's is often half the real one, or less."]}}